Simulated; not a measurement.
{"formula": "LaRhAu", "space_group": "P2_1/c", "property": "Bader charges", "method": {"name": "r²SCAN, with Bader's analysis of the density", "program": "our DFT code", "known_error": "In our tests on over 100 crystals, our DFT code's and VASP's mean charges of an element differed by 0.01 e in the median, and by about 0.3 e at most, in perchlorates, where our DFT code's match a calculation with all the electrons."}, "notes": ["A Bader charge is not an oxidation state: in a salt it's usually smaller, and in an alloy it also counts how the atoms share the space.", "Our own script averages the atoms' charges, and gives any maximum of the density on a bond between two like atoms of a non-metal or metalloid to those atoms.", "Electrons between the atoms, as in an electride, count as an atom's unless the density has a maximum there.", "The values leave out spin–orbit coupling."], "values": {"mean_charges_e": {"La": 1.47, "Rh": -0.8, "Au": -0.66}, "mean_basin_volumes_Å3": {"La": 21.3, "Rh": 21.1, "Au": 23.5}}, "structure": {"cell": {"a": 6.74, "b": 5.28, "c": 7.854, "beta": 109.46}, "sites": [["La", "4e", 0.1923, 0.0878, 0.3812], ["Rh", "4e", 0.1713, 0.6421, 0.5262], ["Au", "4e", 0.4337, 0.5779, 0.3076]], "relaxed_in": "r²SCAN", "starting_structure": "a calculated one from the Alexandria database"}, "ground_state": {"method": "r²SCAN", "program": "our DFT code", "energy_above_hull_meV_per_atom": 63, "magnetic_order": "none"}, "run_times": {"this_property": ["Our DFT code, r²SCAN single point with Bader charges (12 atoms, 336 k-points): 28 s on 16 vCPUs (Intel Xeon)."]}}